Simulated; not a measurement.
{"step": "SiH3SiH2SiH2* → SiH3SiH2* + SiH2*", "face": "Mo₅Si₃(110)", "about": "Part of a network of reactions for the thermal atomic layer deposition of Mo5Si3 on itself. The slab was cut from the crystal at rev-vdW-DF2's lattice (a = 9.661, c = 4.905 Å), and is 6.8 Å thick, with its lowest 39% of atoms held and Si outermost. In rev-vdW-DF2 it had the lowest surface energy of 18 endings of 3 low-index faces that aren't polar, each in its smallest cell, at chemical potentials midway between those of the film's equilibria with its two neighbouring solids. In rev-vdW-DF2's tests of this slab with Cl, CO and an adatom, a finer k-mesh than the energies' moved an energy of adsorption by up to 0.01 eV (0.7%), a wider cell (where the site was the same) by 0.010 eV (0.5%), and more held layers by 0.11 eV (5.8%), where the percentages are of those energies' mean size.", "method": "Plane-wave PAW DFT in our DFT code. rev-vdW-DF2 made the structures and vibrations, from starts that learned potentials proposed, and r²SCAN+rVV10, optB88-vdW and RPBE are single points on those structures. optB88-vdW is close kin to rev-vdW-DF2, so their agreement shows little, and RPBE has no dispersion, so it binds large fragments too weakly. A star marks what is adsorbed. Each fragment is alone in its cell on a clean face, where a film that grows is crowded and rough. Energies are electronic, with no zero-point energy unless they say so. The slab is Mo30Si24, with its lowest 21 atoms held, in a cell of 1.01 nm² by 22.5 Å, with a dipole correction. Its k-mesh is 2×2 shifted for structures and 3×3 for energies, which are extrapolated from a Gaussian smearing of 0.2 eV. Each energy had a search for lower electronic states. rev-vdW-DF2's also tested for a magnet, and the other methods have spin only where it found one. Wavenumbers are with the slab held still, so by the reduced mass the stretch of a bond to one of its atoms is too low, by up to about half where that atom is much the lighter. Reactants and products are each at their lowest found, and apart, from runs that aren't among those timed here. Atoms count as bonded within 1.22 times the sum of their covalent radii plus 0.1 Å, and hollows of different stacking aren't told apart.", "search": "The learned potential PET-MAD began 18 scans and 40 guesses with the bonds half made, and refined the lowest, which it also tried at 24 other places. Another learned potential climbed from 32 copies of the lowest tops. DFT tried 3 of the lowest paths, and a lower one may exist. Moves between sites and conformers are taken to be faster than the step. One calculator jumped between all these structures, which is the likely cause of any warning on its trajectory's energy.", "known_errors": ["Against 15 barriers of small molecules on Ru, Rh, Ir and NiAl, derived from measurements (three are those of functionals that match molecular beams, one of them RPBE), the mean absolute error was 0.41 eV (46% of the mean size) in rev-vdW-DF2, 0.50 (55%) in r²SCAN+rVV10, 0.35 (39%) in optB88-vdW and 0.16 (18%) in RPBE. On average rev-vdW-DF2 put the 7 from the gas 0.56 eV (77%) too low, the 5 splittings on the surface 0.29 eV (31%) too low and the 3 recombinations 0.28 eV (22%) too high. In rev-vdW-DF2, 29 differences between them of over 0.2 eV (0.87 on average) were 58% off, and 86% had the right sign. So rev-vdW-DF2 missed our pass mark (0.2 eV and 25%, with differences under 50% off and 85% right in sign). RPBE met it. Trends between faces are barely tested. No measured case had a halogen, a precursor or a large ligand, or was on Mo or a silicide.", "A random 162 steps were searched again on PET-MAD alone, about three times as hard and from another seed. In rev-vdW-DF2 its top was over 0.1 eV lower (about 14% of a typical barrier) in 24, and that much higher in 11. Only 10 of the lower ones were converged saddles that lead to the products, and those were at most 0.5 eV lower.", "As a test of the program alone, VASP made r²SCAN+rVV10 single points on the same structures for 1099 steps of smaller fragments without spin. Its barriers differed from our DFT code's by a mean 0.004 eV (0.6% of their mean size), and by at most 0.03."], "outcome": "The top is a saddle that was converged on DFT's forces, with a negative curvature along its mode. DFT relaxations from its two sides gave the structures before and after it. Those could stop at 0.05 eV/Å, so either may be a shelf and no true minimum.", "top_above_the_reactants_eV": {"rev-vdW-DF2": 0.42, "r²SCAN+rVV10": 0.5, "optB88-vdW": 0.42, "RPBE": 0.58, "range": "0.16 eV, 33% of their mean size (0.08 eV without RPBE)"}, "reaction_energy_eV": {"rev-vdW-DF2": -0.41, "r²SCAN+rVV10": -0.38, "optB88-vdW": -0.53, "RPBE": -0.46, "range": "0.15 eV, 34% of their mean size (0.15 eV without RPBE)", "signs": "agree"}, "rates": {"about": "By transition-state theory, at kT/h over the highest in free energy of the top and the two sides, with no tunnelling, diffusion or count of equivalent paths. Where two fragments meet, a constant is per site, and is to be multiplied by both coverages. The adsorbate's atoms vibrate harmonically on a rigid slab, with imaginary modes and those under 50 cm⁻¹ raised to that, which understates the entropy of what is loosely bound.", "°C": [200, 300, 400], "forward": {"rev-vdW-DF2_zero_point_change_to_the_top_eV": -0.01, "rev-vdW-DF2_prefactor_over_the_top_at_300_°C_per_s": "3.8e+12", "log10_rate_constant_per_s": {"rev-vdW-DF2": [8.2, 9.0, 9.6], "r²SCAN+rVV10": [7.3, 8.3, 8.9], "optB88-vdW": [8.2, 9.0, 9.6], "RPBE": [6.5, 7.6, 8.3], "range": [1.7, 1.4, 1.3], "range_without_RPBE": [0.9, 0.7, 0.7]}}, "backward": {"rev-vdW-DF2_zero_point_change_to_the_top_eV": -0.05, "rev-vdW-DF2_prefactor_over_the_top_at_300_°C_per_s": "1.2e+12", "log10_rate_constant_per_s": {"rev-vdW-DF2": [3.8, 5.3, 6.3], "r²SCAN+rVV10": [3.2, 4.7, 5.8], "optB88-vdW": [2.5, 4.2, 5.3], "RPBE": [1.5, 3.4, 4.7], "range": [2.3, 1.9, 1.6], "range_without_RPBE": [1.3, 1.1, 1.0]}}}, "in_rev-vdW-DF2": {"apart": {"SiH3SiH2SiH2*": "Si to 1 Mo and 1 Si; Si to 2 Mo and 1 Si (×2); H to 1 Mo (×3)", "SiH2*": "Si to 2 Mo", "SiH3SiH2*": "Si to 1 Mo and 1 Si; Si to 2 Mo; H to 1 Mo"}, "along_the_path": {"before": {"eV_against_the_top_on_the_structures_mesh": -0.35, "parting_Si1–Si4_Å": 2.83, "bonded": "Si to 2 Mo and 1 Si (×2); H to 1 Mo (×3); Si to 1 Mo and 1 Si"}, "top": {"eV_against_the_top_on_the_structures_mesh": 0.0, "parting_Si1–Si4_Å": 3.24, "bonded": "Si to 2 Mo and 1 Si; H to 1 Mo (×2); Si to 1 Si; Si to 2 Mo; H to 1 Mo and 1 Si"}, "after": {"eV_against_the_top_on_the_structures_mesh": -0.12, "parting_Si1–Si4_Å": 3.6, "bonded": "Si to 2 Mo and 1 Si; H to 1 Mo (×3); Si to 1 Si; Si to 2 Mo"}}, "at_the_top": {"bonds_to_the_slab_Å": {"Si1–Si(s)": [2.4], "Si1–Mo(s)": [2.41, 2.6], "H2–Mo(s)": [1.85], "Si4–Si(s)": [2.47], "Si7–Mo(s)": [2.49, 2.7], "H8–Mo(s)": [1.78], "H8–Si(s)": [1.85], "H10–Mo(s)": [1.85]}, "own_bonds_Å": {"Si1–H2": 1.63, "Si1–H3": 1.5, "Si4–H5": 1.5, "Si4–H6": 1.5, "Si4–Si7": 2.35, "Si7–H9": 1.51, "Si7–H10": 1.62}, "bader_charge_e": -0.55, "bader_charges_e": {"Si1": 1.01, "Si4": 1.3, "Si7": 1.12}, "work_function_eV": {"clean": 4.92, "with_it": 4.55}, "d_band_centre_of_the_bonded_atoms_when_clean_eV": -0.32, "largest_move_of_a_slab_atom_Å": 0.18, "wavenumbers_cm-1": "17i 107 189 196 225 237 283 324 343 366 391 412 449 481 567 574 605 615 634 649 842 1362 1422 1458 1509 1561 2062 2068 2090 2127", "structure_Å": "Si1 0.00 0.00 0.86; H2 -0.52 -1.54 0.89; H3 -0.42 0.34 2.25; Si4 2.47 -2.01 1.47; H5 3.20 -0.85 2.07; H6 1.22 -2.24 2.28; Si7 4.01 -3.76 1.26; H8 5.95 -3.54 0.66; H9 4.68 -4.35 2.48; H10 3.00 -4.99 0.96; Si(s) -1.36 0.92 -0.89; Mo(s) 1.65 0.13 -0.90; Mo(s) -0.44 -1.83 -0.93; Si(s) 2.38 -2.51 -0.95; Mo(s) 5.13 -3.20 -0.89; Mo(s) 3.21 -5.21 -0.87; Si(s) 7.37 -2.52 0.07"}}, "run_times": ["a search for a fragment's poses with the learned potential PET-MAD (64 atoms): 575 s on 16 vCPUs (AMD EPYC).", "a search for a step's saddles with the learned potential PET-MAD (64 atoms): 2,489 s on 16 vCPUs (Intel Xeon).", "rev-vdW-DF2 search for a saddle and its ends in our DFT code, with the learned potential PET-MAD choosing the steps, 2 runs (64 atoms): 531 to 571 s each on 16 vCPUs (Intel Xeon).", "rev-vdW-DF2 relaxation of a slab in our DFT code (54 atoms): 20 s on 16 vCPUs (AMD EPYC).", "rev-vdW-DF2 single point on a slab in our DFT code, with a search for lower electronic states, 3 runs (54 to 64 atoms): 14 to 284 s each on 16 vCPUs (AMD EPYC, Intel Xeon).", "r²SCAN+rVV10 single point on a slab in our DFT code, with a search for lower electronic states, 2 runs (54 to 64 atoms): 90 to 105 s each on 16 vCPUs (AMD EPYC, Intel Xeon).", "optB88-vdW single point on a slab in our DFT code, with a search for lower electronic states, 2 runs (54 to 64 atoms): 19 to 20 s each on 16 vCPUs (AMD EPYC).", "RPBE single point on a slab in our DFT code, with a search for lower electronic states, 2 runs (54 to 64 atoms): 16 to 38 s each on 16 vCPUs (AMD EPYC, Intel Xeon).", "searches for saddles and their ends with a learned potential, and not DFT (64 atoms): 23 s on one shared H100.", "rev-vdW-DF2 force constants of an adsorbate by finite differences in our DFT code, 2 runs (64 atoms): 288 to 845 s each on 16 vCPUs (Intel Xeon)."]}